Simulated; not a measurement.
{"formula": "Bi2SnTe4", "space_group": "R-3m", "property": "dielectric response", "method": {"name": "r²SCAN perturbation theory for the field, and r²SCAN+rVV10 finite displacements for the vibrations, at 0 K", "program": "dft", "known_error": "In our tests of r²SCAN on salts of Pb or Bi, without spin–orbit coupling, the static permittivity was typically 17% from the measured one and up to 68% (12 crystals), and the electronic permittivity was typically 26% too low where it was over 10 (6 crystals)."}, "notes": ["The indices and the reflectance, at normal incidence, hold well below the gap and above the vibrations, and the polarisability is by Clausius and Mossotti's relation. A single permittivity is a mean over directions, and the single index and the reflectance follow from the mean electronic permittivity. The principal indices are listed lowest first, and the birefringence is their spread.", "Tensors have x along a and y in the plane of a and b, and a Born tensor is that of the atom at its site's listed position, with a row for each direction of the field. An element's sites are numbered in the structure's order.", "The listed frequencies are harmonic, at Γ and transverse, with each degenerate set given once. Stability away from Γ wasn't calculated.", "The remaining notes are on the crystal's structure and ground state.", "Without spin–orbit coupling, the gap in r²SCAN+rVV10 of a compound of Pb, Bi or Po can be far wider than the real one, as it is in PbTe and Bi₂Te₃.", "With spin–orbit coupling a gap in r²SCAN+rVV10 is usually too narrow, so it needn't be nearer the real one than the gap without."], "caution": "Some of these results are doubtful; see the notes after them.", "structure": {"cell": {"a": 4.416, "c": 42.382}, "sites": [["Bi", "6c", 0, 0, 0.4253], ["Sn", "3a", 0, 0, 0], ["Te", "6c", 0, 0, 0.132], ["Te", "6c", 0, 0, 0.2897]], "relaxed_in": "r²SCAN+rVV10", "starting_structure": "a calculated one from the Materials Project"}, "values": {"static_permittivity": 121, "electronic_permittivity": 29.1, "ionic_permittivity": 91.5, "refractive_index": 5.4, "principal_refractive_indices": [4.728, 5.704, 5.704], "birefringence": 0.976, "reflectance_below_the_gap": 0.473, "electronic_polarisability_Å3_per_formula_unit": 51.5, "static_permittivity_tensor": [[164, 0, 0], [0, 164, 0], [0, 0, 33.2]], "electronic_permittivity_tensor": [[32.5, 0, 0], [0, 32.5, 0], [0, 0, 22.4]], "born_charges_e": [{"site": "Bi", "mean": 6.7, "tensor": [[8.21, 0, 0], [0, 8.21, 0], [0, 0, 3.7]]}, {"site": "Sn", "mean": 5.72, "tensor": [[6.51, 0, 0], [0, 6.51, 0], [0, 0, 4.15]]}, {"site": "Te1", "mean": -3.81, "tensor": [[-5.1, 0, 0], [0, -5.1, 0], [0, 0, -1.23]]}, {"site": "Te2", "mean": -5.75, "tensor": [[-6.36, 0, 0], [0, -6.36, 0], [0, 0, -4.55]]}], "infrared_active_frequencies_cm-1": [52, 60, 80, 107, 117, 141], "permittivity_that_each_adds": [45.2, 42.5, 0.91, 0.23, 2.71, 0.0], "other_optical_frequencies_cm-1": [29, 45, 95, 106, 114, 143], "highest_polar_longitudinal_frequency_cm-1": 142}, "measured": ["Measured: highest zone-centre phonon 131 cm⁻¹ (single crystal, Raman at 514 nm)."], "ground_state": {"method": "r²SCAN+rVV10", "program": "dft", "energy_above_hull_meV_per_atom": 0, "magnetic_order": "none"}, "notes_on_the_results": {"notes": ["The least direct gap is only 0.71 eV in r²SCAN+rVV10, whose gaps are usually too narrow, and spin–orbit coupling is left out, so the electronic permittivity and the figures that follow from it may be far off.", "Of the 91.5 that the ions add to the mean permittivity, 45.2 comes from the vibration at 52 cm⁻¹ (kinetic energy 47% Te and 46% Bi) and 42.5 from that at 60 cm⁻¹ (70% Sn and 29% Te). The polar vibrations' mean frequency, weighted by what each adds and taken over inverse squares, is 57 cm⁻¹.", "The lowest optical vibration's kinetic energy is 71% Bi and 29% Te, and the highest one's 54% Te and 46% Bi.", "Spin–orbit coupling closes the gap in r²SCAN+rVV10, so these values, which leave it out, may be far off.", "The structure's symmetry forbids piezoelectricity.", "The remaining notes are on the crystal's structure and ground state.", "Learned potentials relaxed some other structures of this formula and put them higher, and DFT didn't calculate them, so one may still be lower."]}, "run_times": {"this_property": ["r²SCAN+rVV10 finite-difference Γ-point phonons with their ground state (7 atoms, 169 k-points): 28 s on 16 vCPUs (AMD EPYC).", "r²SCAN DFPT permittivity and Born charges with their ground state (7 atoms, 169 k-points, 289-point k-mesh for the density and further k-points of its own for the field's response): 11 min on 4 vCPUs (Intel Xeon Platinum 8488C).", "Together these used 53 vCPU-minutes."]}}